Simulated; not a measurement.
{"formula": "Cu5Co19O32", "space_group": "Cm", "property": "relaxed structure and formation energy", "method": {"name": "r²SCAN+U (U = 2.3 eV on Co)", "program": "dft", "known_error": "On oxides and halides with a U in our tests, it missed measured formation enthalpies by 0.03 eV per atom and volumes by 1% on average. Its competing phases and elements may have used any of our builds. Put on one zero, their energies agreed within 0.13 meV per atom in nine of ten, but about one magnetic run in fifty ended in another state."}, "notes": ["A learned potential took the relaxation's first steps, and DFT finished it. No distortion of lower symmetry was looked for, except any that an order of spins or orbitals brings, so the crystal may be unstable against one.", "The hull is built from a list of measured and predicted phases of these elements, in the same method. Most of those were relaxed by a learned potential and then loosely by DFT, which in a few left the potential's cell as it was.", "The energies of the metals with a U, and of O₂, F₂ and Cl₂, each have a shift that is fitted to measured formation enthalpies.", "A label such as Cu1 counts that element's sites, in the structure's order.", "The formation energy is relative to fcc Cu, Co's fitted energy and O₂'s fitted energy.", "r²SCAN binds monovalent Cu in oxides too weakly against divalent Cu and the metal, by about 0.1 eV for each Cu atom in our test against measurement. So it makes Cu₂O unstable against CuO and Cu, though the real one is stable.", "r²SCAN+U can choose the wrong magnetic order, or give one to a crystal that really has none.", "With a U, an order of the d orbitals can distort a crystal far more than it really does."], "caution": "Some of these results are doubtful; see the notes after them.", "structure": {"cell": {"a": 9.651, "b": 5.812, "c": 19.082, "beta": 103.06}, "sites": [["Cu", "2a", 0, 0, 0], ["Cu", "2a", 0.0611, 0, 0.1873], ["Cu", "2a", 0.3258, 0, 0.9399], ["Cu", "2a", 0.5075, 0, 0.5014], ["Cu", "2a", 0.5697, 0, 0.6877], ["Co", "2a", 0.0399, 0, 0.5952], ["Co", "2a", 0.1635, 0, 0.4697], ["Co", "2a", 0.262, 0, 0.7518], ["Co", "2a", 0.2852, 0, 0.3447], ["Co", "2a", 0.407, 0, 0.2197], ["Co", "2a", 0.5307, 0, 0.0935], ["Co", "2a", 0.6629, 0, 0.9699], ["Co", "2a", 0.7519, 0, 0.2503], ["Co", "2a", 0.7943, 0, 0.8463], ["Co", "2a", 0.8183, 0, 0.4392], ["Co", "2a", 0.9163, 0, 0.7207], ["Co", "4b", 0.0352, 0.2499, 0.3447], ["Co", "4b", 0.0442, 0.2495, 0.8453], ["Co", "4b", 0.2809, 0.2495, 0.0945], ["Co", "4b", 0.2898, 0.25, 0.5953], ["O", "2a", 0.0896, 0, 0.2917], ["O", "2a", 0.0921, 0, 0.7895], ["O", "2a", 0.2292, 0, 0.1485], ["O", "2a", 0.2314, 0, 0.6473], ["O", "2a", 0.3364, 0, 0.042], ["O", "2a", 0.3409, 0, 0.5411], ["O", "2a", 0.4809, 0, 0.3977], ["O", "2a", 0.4896, 0, 0.8983], ["O", "2a", 0.5822, 0, 0.2886], ["O", "2a", 0.5998, 0, 0.7928], ["O", "2a", 0.7218, 0, 0.1462], ["O", "2a", 0.7389, 0, 0.6496], ["O", "2a", 0.8361, 0, 0.0418], ["O", "2a", 0.8483, 0, 0.5433], ["O", "2a", 0.9882, 0, 0.4009], ["O", "2a", 0.9889, 0, 0.8981], ["O", "4b", 0.0969, 0.2873, 0.032], ["O", "4b", 0.1043, 0.2138, 0.5332], ["O", "4b", 0.219, 0.2161, 0.4052], ["O", "4b", 0.2289, 0.2874, 0.9077], ["O", "4b", 0.3515, 0.2162, 0.2842], ["O", "4b", 0.3608, 0.2846, 0.785], ["O", "4b", 0.4665, 0.2127, 0.1562], ["O", "4b", 0.4757, 0.2867, 0.6572]], "relaxed_in": "r²SCAN+U (U = 2.3 eV on Co)", "before_relaxation": {"source": "a guess, made by putting other elements into another crystal's structure, and relaxing or resizing it with learned potentials", "space_group": "R3m", "cell": {"a": 5.677, "c": 55.608}, "sites": [["Cu", "3a", 0, 0, 0], ["Cu", "3a", 0, 0, 0.0622], ["Cu", "3a", 0, 0, 0.2495], ["Cu", "3a", 0, 0, 0.5004], ["Cu", "3a", 0, 0, 0.5624], ["Co", "3a", 0, 0, 0.1564], ["Co", "3a", 0, 0, 0.3119], ["Co", "3a", 0, 0, 0.4056], ["Co", "3a", 0, 0, 0.6565], ["Co", "3a", 0, 0, 0.7497], ["Co", "3a", 0, 0, 0.8124], ["Co", "3a", 0, 0, 0.906], ["Co", "9b", 0.1669, 0.8331, 0.1144], ["Co", "9b", 0.1666, 0.8334, 0.3642], ["Co", "9b", 0.1672, 0.8328, 0.6146], ["Co", "9b", 0.1669, 0.8331, 0.8643], ["O", "3a", 0, 0, 0.0973], ["O", "3a", 0, 0, 0.2148], ["O", "3a", 0, 0, 0.3465], ["O", "3a", 0, 0, 0.465], ["O", "3a", 0, 0, 0.5975], ["O", "3a", 0, 0, 0.7152], ["O", "3a", 0, 0, 0.8467], ["O", "3a", 0, 0, 0.9652], ["O", "9b", 0.1473, 0.8527, 0.1781], ["O", "9b", 0.1473, 0.8527, 0.9283], ["O", "9b", 0.1476, 0.8524, 0.6782], ["O", "9b", 0.1488, 0.8512, 0.4278], ["O", "9b", 0.1842, 0.8158, 0.8009], ["O", "9b", 0.1845, 0.8155, 0.3012], ["O", "9b", 0.1859, 0.8141, 0.0504], ["O", "9b", 0.1859, 0.8141, 0.5505]]}}, "values": {"formation_energy_eV_per_atom": -1.177, "energy_above_hull_meV_per_atom": 19, "band_gap_eV": 0.5, "density_g_per_cm3": 6.21, "volume_Å3_per_atom": 9.31, "magnetic_order": "antiferromagnetic", "kind_of_order_is_decided_in_this_method": true, "net_moment_μB_per_formula_unit": 0.0, "dimensions_of_bonding": 3, "is_polar": true, "nearest_neighbours_Å": {"Co–O": 1.89, "Cu–O": 1.92}, "neighbours": {"Cu1, Cu2, Cu3, Cu4 and Cu5": "4 O at 1.92 to 1.96 Å [CuO₄ tetrahedron, angles 103 to 124°]", "Co1, Co2, Co4, Co5, Co6, Co7, Co9, Co11, Co12, Co13, Co14 and Co15": "6 O at 1.89 to 1.93 Å [CoO₆ octahedron, angles 80 to 100°]", "Co3, Co8 and Co10": "4 O at 1.93 to 1.95 Å [CoO₄ tetrahedron, angles 106 to 117°]", "O1, O3, O5, O6, O7, O8, O10, O12, O13, O16, O17, O18, O20, O23 and O24": "3 Co at 1.91 to 1.93 Å and 1 Cu at 1.92 to 1.96 Å", "O2, O4, O9, O11, O14, O15, O19, O21 and O22": "4 Co at 1.89 to 1.95 Å"}, "shortest_distances_of_other_pairs_Å": {"Co–Co": 2.8, "Cu–Co": 3.14, "Cu–Cu": 3.42}, "lowest_mixture_of_other_formulas": [{"formula": "Co3O4", "space_group": "Fd-3m", "share_of_atoms": 0.792, "formation_energy_eV_per_atom": -1.309, "structure_is_from": "the Materials Project"}, {"formula": "Cu3O4", "space_group": "P2_1/c", "share_of_atoms": 0.208, "formation_energy_eV_per_atom": -0.753, "structure_is_by_analogy": true}], "energy_above_that_mixture_meV_per_atom": 16}, "notes_on_the_results": {"notes": ["The crystal's relaxation began in space group R3m with 56 atoms in the primitive cell, and didn't keep that symmetry.", "Through its 4 O, each Cu shares corners with 12 Co. Through its 4 to 6 O, each Co shares edges with 0 to 6 Co, and corners with 0 to 6 Cu and 0 to 12 Co (Co–O–Co 116 to 123°).", "The crystal lies 19 meV per atom above another structure of this formula, one built by analogy with a form of Zn₅Co₁₉O₃₂, in space group R3m, which is not calculated here and has a learned potentials' estimate. Such an estimate is often off by about 25 meV per atom. That structure is listed with 56 atoms in its primitive cell. The estimate rests on a structure that a learned potential relaxed, and DFT didn't.", "Occupations of the d shells' natural orbitals, out of 1 for each spin, with U = 2.3 eV on Co: Co5, 0.99 × 3, 0.33 × 2 in both spins; Co3, majority 0.99 × 4, 0.98 and minority 0.98 × 2, 0.12, 0.10 × 2; Co2, 0.99 × 3, 0.33 × 2 in both spins; Co11, 0.99 × 3, 0.34, 0.33 in both spins. Other sites are left out.", "The electrons with a U may settle in several states, and this is the lowest that a search found in this cell. The orbitals with a U have less symmetry than the starting structure, and the atoms were free to follow.", "Whether the band gap is direct is left open, since the calculated cell, of 112 atoms, is nearly 4 copies of a smaller one, whose bands it folds together.", "The crystal has moments on Cu, which has no U, and in our tests on such compounds the gap in r²SCAN+U was typically a third of HSE06's."]}, "run_times": {"relaxation_and_ground_state": ["The learned potential PET-OMat, first guess at the structure, which DFT may not use (56 atoms): 10 s on 4 vCPUs (Intel Xeon).", "r²SCAN+U single point, 8 runs (56 atoms, spin-polarised): from 93 s to 1.7 h (both of those: 16 k-points) on 16 vCPUs, summing to 4.9 h.", "r²SCAN+U single point (56 atoms, 36 k-points, spin-polarised, light settings): 34 min on 32 vCPUs (Intel Xeon).", "r²SCAN+U search for the lowest filling of the orbitals, 4 runs (spin-polarised, light settings): from 12 min (112 atoms, 6 k-points) to 60 min (56 atoms, 9 k-points) on 16 vCPUs, summing to 2.2 h.", "r²SCAN+U single point, 95 runs: from 29 s (56 atoms, 16 k-points, spin-polarised) to 64 min (112 atoms, 18 k-points, spin-polarised, light settings) on 16 vCPUs, summing to 15 h.", "r²SCAN+U single point, with its SCF unconverged, 4 runs (56 atoms, spin-polarised): from 40 min to 4.1 h (both of those: 16 k-points) on 16 vCPUs, summing to 9.3 h.", "r²SCAN+U relaxation, 6 runs (spin-polarised): from 9.1 min (56 atoms, 36 k-points, 13 steps) to 21 min (112 atoms, 25 k-points, 6 steps) on 16 vCPUs (Intel Xeon), summing to 92 min.", "r²SCAN+U single point with band energies, 2 runs (112 atoms, 48 k-points, spin-polarised): 7.2 min (bands at 52 k-points) and 12 min (bands at 18 k-points) on 16 vCPUs.", "Together these used 550 vCPU-hours."]}}